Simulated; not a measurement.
{"formula": "Hf2Ta4Ga3C3", "space_group": "C2/c", "property": "Bader charges", "method": {"name": "r²SCAN, with Bader's analysis of the density", "program": "our DFT code", "known_error": "In our tests on over 100 crystals, our DFT code's and VASP's mean charges of an element differed by 0.01 e in the median, and by about 0.3 e at most, in perchlorates, where our DFT code's match a calculation with all the electrons."}, "notes": ["A Bader charge is not an oxidation state: in a salt it's usually smaller, and in an alloy it also counts how the atoms share the space.", "Our own script averages the atoms' charges, and gives any maximum of the density on a bond between two like atoms of a non-metal or metalloid to those atoms.", "Electrons between the atoms, as in an electride, count as an atom's unless the density has a maximum there.", "The values leave out spin–orbit coupling."], "structure": {"cell": {"a": 9.462, "b": 5.459, "c": 14.035, "beta": 103.05}, "sites": [["Hf", "8f", 0.0482, 0.0817, 0.9007], ["Ta", "8f", 0.1123, 0.4123, 0.0869], ["Ta", "8f", 0.223, 0.4184, 0.4131], ["Ga", "4e", 0, 0.5435, 0.25], ["Ga", "8f", 0.1869, 0.1025, 0.2511], ["C", "4c", 0.25, 0.25, 0], ["C", "8f", 0.0838, 0.2512, 0.5]], "relaxed_in": "r²SCAN", "starting_structure": "a calculated one from the Open Quantum Materials Database"}, "values": {"mean_charges_e": {"Hf": 1.66, "Ta": 1.33, "Ga": -0.82, "C": -2.07}, "mean_basin_volumes_Å3": {"Hf": 13.2, "Ta": 14.0, "Ga": 19.7, "C": 11.7}}, "ground_state": {"method": "r²SCAN", "program": "our DFT code", "energy_above_hull_meV_per_atom": 0, "magnetic_order": "none"}, "run_times": {"this_property": ["Our DFT code, r²SCAN single point with Bader charges (24 atoms, 243 k-points): 37 s on 16 vCPUs (AMD EPYC)."]}}